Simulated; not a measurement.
{"formula": "FePd9Ga2", "space_group": "P4/mmm", "property": "relaxed structure and formation energy", "method": {"name": "r²SCAN", "program": "dft", "known_error": "On magnetic metals in our tests, it missed measured formation enthalpies by 0.08 eV per atom and volumes by 2% on average. Its competing phases and elements may have used any of our builds. Put on one zero, their energies agreed within 0.13 meV per atom in nine of ten, but about one magnetic run in fifty ended in another state."}, "notes": ["A learned potential took the relaxation's first steps, and DFT finished it. No distortion of lower symmetry was looked for, except any that an order of spins or orbitals brings, so the crystal may be unstable against one.", "The hull is built from a list of measured and predicted phases of these elements, in the same method. Most of those were relaxed by a learned potential and then loosely by DFT, which in a few left the potential's cell as it was.", "In our tests the cohesive energies of 22 transition metals missed by 0.4 eV per atom on average, and a compound carries its elements' errors in proportion.", "The states at the Fermi level are averaged over about 0.1 eV.", "A label such as Pd1 counts that element's sites, in the structure's order.", "Our list of phases has no other structure of this formula, so none was compared.", "r²SCAN puts the magnetic metals Cr, Fe and Co too low in energy beside many of their compounds, so one that has been made can seem unstable, most of all where that element is among its competing phases. In our tests, the formation energies of CoSb, Co₂P, Zr₂Co, HfCo₂, FeGe, FeSi and Cr₃Si lay about 0.1 to 0.2 eV per atom above measured ones, but those of Pt's alloys with Cr or Fe (CrPt₃, FePt, FePt₃ and Fe₃Pt) lay about as far below.", "r²SCAN can give a metal moments that are too large, or that the real one lacks, and can choose the wrong order."], "caution": "Some of these results are doubtful; see the notes after them.", "structure": {"cell": {"a": 3.892, "c": 11.543}, "sites": [["Fe", "1a", 0, 0, 0], ["Pd", "1c", 0.5, 0.5, 0], ["Pd", "2e", 0, 0.5, 0.5], ["Pd", "2h", 0.5, 0.5, 0.332], ["Pd", "4i", 0, 0.5, 0.1641], ["Ga", "2g", 0, 0, 0.3345]], "relaxed_in": "r²SCAN", "before_relaxation": {"source": "a calculated one, made by putting other elements into a structure from the Materials Project or the Crystallography Open Database and relaxing it with the learned potential PET-OMat", "space_group": "P4/mmm", "cell": {"a": 3.916, "c": 11.698}, "sites": [["Fe", "1a", 0, 0, 0], ["Pd", "1c", 0.5, 0.5, 0], ["Pd", "2e", 0, 0.5, 0.5], ["Pd", "2h", 0.5, 0.5, 0.3314], ["Pd", "4i", 0, 0.5, 0.1631], ["Ga", "2g", 0, 0, 0.3341]]}}, "values": {"formation_energy_eV_per_atom": -0.351, "energy_above_hull_meV_per_atom": 44, "cohesive_energy_eV_per_atom": 4.29, "band_gap_eV": 0.0, "states_at_fermi_level_per_eV_per_atom": 0.72, "unenhanced_sommerfeld_coefficient_mJ_per_K2_per_mol_of_atoms": 1.7, "density_g_per_cm3": 10.95, "volume_Å3_per_atom": 14.57, "magnetic_order": "antiferromagnetic", "kind_of_order_is_decided_in_this_method": false, "net_moment_μB_per_formula_unit": 0.0, "dimensions_of_bonding": 3, "is_polar": false, "nearest_neighbours_Å": {"Fe–Pd": 2.72, "Pd–Pd": 2.72, "Pd–Ga": 2.73}, "neighbours": {"Fe": "12 Pd (8 at 2.72 and 4 at 2.75 Å) [cuboctahedron]", "Pd1": "8 Pd at 2.72 Å and 4 Fe at 2.75 Å [cuboctahedron]", "Pd2": "4 Ga at 2.73 Å and 8 Pd at 2.75 Å [cuboctahedron]", "Pd3": "8 Pd at 2.75 Å and 4 Ga at 2.75 Å [cuboctahedron]", "Pd4": "2 Fe at 2.72 Å, 8 Pd (2 at 2.72 and 6 at 2.75 Å) and 2 Ga at 2.77 Å [cuboctahedron]", "Ga": "12 Pd (4 at 2.73, 4 at 2.75 and 4 at 2.77 Å) [cuboctahedron]"}, "shortest_distances_of_other_pairs_Å": {"Ga–Ga": 3.82, "Fe–Ga": 3.86, "Fe–Fe": 3.89}, "lowest_mixture_of_other_formulas": [{"formula": "Pd13Ga5", "space_group": "C2/m", "share_of_atoms": 0.6, "formation_energy_eV_per_atom": -0.558, "structure_is_from": "the Materials Project"}, {"formula": "Fe2Pd7", "space_group": "Fmmm", "share_of_atoms": 0.3, "formation_energy_eV_per_atom": -0.157, "structure_is_by_analogy": true}, {"formula": "FePd5", "space_group": "Cmmm", "share_of_atoms": 0.1, "formation_energy_eV_per_atom": -0.135, "structure_is_from": "Alexandria"}], "energy_above_that_mixture_meV_per_atom": 44}, "notes_on_the_results": {"notes": ["The formation energy is relative to ferromagnetic bcc Fe, fcc Pd (ferromagnetic in r²SCAN, unlike the real metal; the moments lower that metal by about 10 meV per Pd atom) and α-Ga.", "The magnetic order is undecided, since the lowest states are too close to rank with confidence."]}, "run_times": {"relaxation_and_ground_state": ["The learned potential PET-OMat, first guess at the structure, which DFT may not use (12 atoms): 12 s on 4 vCPUs (AMD EPYC).", "r²SCAN single point, 6 runs: from 9 s (12 atoms, 256 k-points, light settings) to 71 s (12 atoms, 486 k-points, spin-polarised) on 4 vCPUs, summing to 3.2 min.", "r²SCAN single point, 5 runs (24 atoms, spin-polarised): from 18 s (128 k-points, light settings) to 28 s (324 k-points) on 16 vCPUs (AMD EPYC), summing to 1.9 min.", "r²SCAN single point (48 atoms, 64 k-points, spin-polarised, light settings): 4 s on one H100 GPU.", "r²SCAN relaxation (12 atoms, 200 k-points, spin-polarised, 5 steps): 51 s on 4 vCPUs (Intel Xeon 6975P-C).", "r²SCAN single point with band energies (24 atoms, 324 k-points, bands at 77 k-points, spin-polarised): 77 s on 16 vCPUs (AMD EPYC).", "Together these used 69 vCPU-minutes and 4 s of an H100."]}}